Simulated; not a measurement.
{"formula": "MgGa2TiO6", "space_group": "R3", "property": "elastic stiffness", "method": {"name": "r²SCAN, from the stresses under strains of about 1% with the atoms relaxed, at 0 K", "program": "dft", "known_error": "In our tests of r²SCAN on semiconductors and insulators without moments, the bulk modulus was typically 6% from the measured one (167 crystals), and the shear modulus 4%, mostly too high (57)."}, "notes": ["The constants are the independent ones, in Voigt's notation, with x along a and y in the plane of a and b.", "The first three moduli are a polycrystal's, as Hill's means of Reuss's and Voigt's bounds, and they give the sound speeds and the Debye temperature. The hydrostatic bulk modulus is a single crystal's, in the limit of zero pressure. The minimum conductivity is Cahill's estimate of what vibrations alone would carry in the same solid fully disordered, at high temperature, and isn't the crystal's.", "An elastically stable crystal can still have unstable vibrations.", "The remaining notes are on the crystal's structure and ground state.", "In a wide-gap oxide of Ti, V, Nb, Ta, Mo or W, the gap in r²SCAN is typically 0 to 15% below the measured edge of absorption, by our tests."], "values": {"bulk_modulus_GPa": 205, "shear_modulus_GPa": 89.7, "young_modulus_GPa": 235, "poisson_ratio": 0.31, "elastically_stable": true, "elastic_constants_GPa": {"C11": 356, "C12": 169, "C13": 119, "C33": 330, "C44": 80.3, "C14": 21.3, "C15": 7.2}, "density_g_per_cm3": 5.15, "hydrostatic_bulk_modulus_GPa": 204, "bulk_modulus_bounds_GPa": [204, 206], "shear_modulus_bounds_GPa": [86.1, 93.3], "universal_anisotropy_index": 0.43, "bulk_over_shear_modulus": 2.29, "young_moduli_along_x_y_z_GPa": [250, 250, 276], "linear_compressibilities_along_x_y_z_per_TPa": [1.46, 1.46, 1.98], "longitudinal_sound_speed_km_per_s": 7.94, "transverse_sound_speed_km_per_s": 4.17, "mean_sound_speed_km_per_s": 4.67, "debye_temperature_K": 647, "minimum_lattice_thermal_conductivity_W_per_m_K": 2.0}, "structure": {"cell": {"a": 5.025, "c": 13.615}, "sites": [["Mg", "3a", 0, 0, 0], ["Ga", "3a", 0, 0, 0.2144], ["Ga", "3a", 0, 0, 0.7078], ["Ti", "3a", 0, 0, 0.5004], ["O", "9b", 0.002, 0.315, 0.1079], ["O", "9b", 0.0445, 0.6803, 0.2713]], "relaxed_in": "r²SCAN", "starting_structure": "a calculated one from the Alexandria database"}, "ground_state": {"method": "r²SCAN", "program": "dft", "energy_above_hull_meV_per_atom": 55, "magnetic_order": "none"}, "run_times": {"this_property": ["r²SCAN relaxation in a fixed cell for the elastic constants, 4 runs (10 atoms, 6×6×6 k-mesh, 5 steps): 18 to 24 s each on 16 vCPUs (Intel Xeon), summing to 80 s."]}}